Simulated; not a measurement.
{"formula": "AuSn3As2", "space_group": "Immm", "property": "relaxed structure and formation energy", "method": {"name": "r²SCAN", "program": "dft", "known_error": "On compounds other than oxides and halides in our tests, it missed measured formation enthalpies by 0.06 eV per atom and volumes by 1.6% on average. Its competing phases and elements may have used any of our builds. Put on one zero, their energies agreed within 0.13 meV per atom in nine of ten, but about one magnetic run in fifty ended in another state."}, "notes": ["A learned potential took the relaxation's first steps, and DFT finished it. No distortion of lower symmetry was looked for, except any that an order of spins or orbitals brings, so the crystal may be unstable against one.", "The values with spin–orbit coupling rest on a further run, with no atom moved. All the others leave it out.", "The hull is built from a list of measured and predicted phases of these elements, in the same method. Most of those were relaxed by a learned potential and then loosely by DFT, which in a few left the potential's cell as it was.", "In our tests the cohesive energies of 22 transition metals missed by 0.4 eV per atom on average, and a compound carries its elements' errors in proportion.", "The states at the Fermi level are averaged over about 0.1 eV.", "A label such as Sn1 counts that element's sites, in the structure's order.", "The formation energy is relative to fcc Au, grey Sn and black As (not its usual form).", "Our list of phases has no other structure of this formula, so none was compared.", "r²SCAN puts grey tin, the reference for Sn, about 0.1 eV per atom too far below white tin, the metal (against the real difference in Mehl et al., arXiv:2010.07168). So a metal's formation energy can be about 0.1 eV too high for each Sn atom, as our fit to measured intermetallics also finds, with a wide scatter. That changes its energy above the hull only where elemental Sn is a competing phase."], "values": {"formation_energy_eV_per_atom": -0.051, "energy_above_hull_meV_per_atom": 44, "cohesive_energy_eV_per_atom": 3.21, "band_gap_eV": 0.0, "states_at_fermi_level_per_eV_per_atom": 0.43, "unenhanced_sommerfeld_coefficient_mJ_per_K2_per_mol_of_atoms": 1.01, "density_g_per_cm3": 8.28, "volume_Å3_per_atom": 23.49, "magnetic_order": "none", "formation_energy_with_spin_orbit_eV_per_atom": -0.049, "band_gap_with_spin_orbit_eV": 0.0, "states_at_fermi_level_with_spin_orbit_per_eV_per_atom": 0.42, "dimensions_of_bonding": 3, "is_polar": false, "nearest_neighbours_Å": {"Sn–As": 2.84, "Au–Sn": 2.86}, "neighbours": {"Au": "6 Sn (2 at 2.86 and 4 at 2.87 Å) [octahedron]", "Sn1": "2 Au at 2.86 Å and 4 As at 2.89 Å", "Sn2": "4 As (2 at 2.84 and 2 at 2.86 Å) and 2 Au at 2.87 Å [SnAs₄, with angles of 89 and 178°]", "As": "6 Sn (2 at 2.84, 2 at 2.86 and 2 at 2.89 Å) [AsSn₆ octahedron]"}, "shortest_distances_of_other_pairs_Å": {"Au–Au": 4.0, "Sn–Sn": 4.0}, "lowest_mixture_of_other_formulas": [{"formula": "SnAs", "space_group": "C2/m", "share_of_atoms": 0.667, "formation_energy_eV_per_atom": -0.077, "structure_is_by_analogy": true}, {"formula": "AuSn", "space_group": "P6_3/mmc", "share_of_atoms": 0.333, "formation_energy_eV_per_atom": -0.13, "structure_is_from": "the Materials Project"}], "energy_above_that_mixture_meV_per_atom": 44}, "structure": {"cell": {"a": 3.999, "b": 5.713, "c": 12.335}, "sites": [["Au", "2a", 0, 0, 0], ["Sn", "2d", 0.5, 0, 0.5], ["Sn", "4j", 0.5, 0, 0.1664], ["As", "4i", 0, 0, 0.3304]], "relaxed_in": "r²SCAN", "before_relaxation": {"source": "a calculated one from the Alexandria database", "space_group": "Immm", "cell": {"a": 4.092, "b": 5.757, "c": 12.317}, "sites": [["Au", "2a", 0, 0, 0], ["Sn", "2d", 0.5, 0, 0.5], ["Sn", "4j", 0.5, 0, 0.1668], ["As", "4i", 0, 0, 0.3294]]}}, "notes_on_the_results": {"notes": ["Through its 4 As, Sn1 shares edges with 4 Sn, and corners with 12 Sn (Sn–As–Sn 89 to 179°). Through its 4 As, Sn2 shares edges with 5 Sn, and corners with 10 Sn (Sn–As–Sn 89 to 179°). That count leaves out Au.", "The relaxed crystal is itself among the listed phases, one from Alexandria.", "No lower state came from starting with parallel or opposed spins."]}, "run_times": {"relaxation_and_ground_state": ["The learned potential PET-MAD, first guess at the structure, which DFT may not use (6 atoms): 20 s on 4 vCPUs (AMD EPYC).", "r²SCAN single point, 9 runs: from 8 s (6 atoms, 64 k-points, spin-polarised) to 28 s (12 atoms, 120 k-points, spin-polarised, light settings) on 4 vCPUs (AMD EPYC), summing to 2.4 min.", "r²SCAN single point, 2 runs (12 atoms, 120 k-points, spin-polarised, light settings): 10 to 13 s each on 16 vCPUs (AMD EPYC).", "r²SCAN relaxation (6 atoms, 243 k-points, 5 steps): 18 s on 4 vCPUs (AMD EPYC).", "r²SCAN relaxation (6 atoms, 576 k-points, 5 steps): 15 s on 16 vCPUs (AMD EPYC).", "r²SCAN single point with band energies (6 atoms, 320 k-points, bands at 249 k-points): 9 s on 16 vCPUs (AMD EPYC).", "r²SCAN single point with density of states (6 atoms, 135 k-points, 1,080-point k-mesh for the density of states): 13 s on 4 vCPUs (AMD EPYC).", "r²SCAN+SOC single point with density of states (6 atoms, 135 k-points, 1,080-point k-mesh for the density of states): 17 s on 16 vCPUs (AMD EPYC).", "Together these used 30 vCPU-minutes."]}}